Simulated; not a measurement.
{"step": "Ni(tmeda)(CH3)Cl* → Ni(tmeda)Cl* + CH3*", "abbreviations": {"tmeda": "tetramethylethylenediamine, C6H16N2"}, "face": "Ni₂Al₃(10-11)", "about": "Part of a network of reactions for the thermal atomic layer deposition of Ni2Al3 on itself. The slab was cut from the crystal at rev-vdW-DF2's lattice (a = 4.023, c = 4.895 Å), and is 8.5 Å thick, with its lowest 56% of atoms held and Al outermost. In rev-vdW-DF2 it had the lowest surface energy of 27 endings of 9 low-index faces that aren't polar, each in its smallest cell, at chemical potentials midway between those of the film's equilibria with its two neighbouring solids. In rev-vdW-DF2's tests of this slab with Cl, CO and an adatom, a finer k-mesh than the energies' moved an energy of adsorption by up to 0.01 eV (0.9%), a wider cell (where the site was the same) by 0.01 eV (0.9%), and more held layers by 0.04 eV (2.9%), where the percentages are of those energies' mean size.", "method": "Plane-wave PAW DFT in our DFT code. rev-vdW-DF2 made the structures and vibrations, from starts that learned potentials proposed, and r²SCAN+rVV10, optB88-vdW and RPBE are single points on those structures. optB88-vdW is close kin to rev-vdW-DF2, so their agreement shows little, and RPBE has no dispersion, so it binds large fragments too weakly. A star marks what is adsorbed. Each fragment is alone in its cell on a clean face, where a film that grows is crowded and rough. Energies are electronic, with no zero-point energy unless they say so. The slab is Al96Ni48, with its lowest 80 atoms held, in a cell of 1.93 nm² by 27.5 Å, with a dipole correction. Its k-mesh is 2×2 shifted for structures and 3×3 for energies, which are extrapolated from a Gaussian smearing of 0.2 eV. Each energy had a search for lower electronic states. rev-vdW-DF2's also tested for a magnet, and the other methods have spin only where it found one. Wavenumbers are with the slab held still, so by the reduced mass the stretch of a bond to one of its atoms is too low, by up to about half where that atom is much the lighter. Reactants and products are each at their lowest found, and apart, from runs that aren't among those timed here. Atoms count as bonded within 1.22 times the sum of their covalent radii plus 0.1 Å, and hollows of different stacking aren't told apart.", "search": "The learned potential PET-MAD began 18 scans and 40 guesses with the bonds half made, and refined the lowest, which it also tried at 24 other places. Another learned potential climbed from 32 copies of the lowest tops. A second search began from a low pose of Ni(tmeda)(CH3)Cl* that DFT had relaxed, and DFT also tried pulling that apart. DFT tried 4 of the lowest paths, and a lower one may exist. Moves between sites and conformers are taken to be faster than the step. One calculator jumped between all these structures, which is the likely cause of any warning on its trajectory's energy.", "known_errors": ["Against 15 barriers of small molecules on Ru, Rh, Ir and NiAl, derived from measurements (three are those of functionals that match molecular beams, one of them RPBE), the mean absolute error was 0.41 eV (46% of the mean size) in rev-vdW-DF2, 0.50 (55%) in r²SCAN+rVV10, 0.35 (39%) in optB88-vdW and 0.16 (18%) in RPBE. On average rev-vdW-DF2 put the 7 from the gas 0.56 eV (77%) too low, the 5 splittings on the surface 0.29 eV (31%) too low and the 3 recombinations 0.28 eV (22%) too high. In rev-vdW-DF2, 29 differences between them of over 0.2 eV (0.87 on average) were 58% off, and 86% had the right sign. So rev-vdW-DF2 missed our pass mark (0.2 eV and 25%, with differences under 50% off and 85% right in sign). RPBE met it. Trends between faces are barely tested. No measured case had a halogen, a precursor or a large ligand, or was on Mo or a silicide.", "In all 26 whole reactions that were checked against tabulated enthalpies (of metal halides, carbonyls and RuO₄), all four methods put the way from the gaseous precursor to the film too far uphill, by a mean 1.6 to 1.9 eV a molecule (47% to 57% of the mean size). Their spread doesn't show this error, and how it's shared among the steps is unknown.", "A random 162 steps were searched again on PET-MAD alone, about three times as hard and from another seed. In rev-vdW-DF2 its top was over 0.1 eV lower (about 14% of a typical barrier) in 24, and that much higher in 11. Only 10 of the lower ones were converged saddles that lead to the products, and those were at most 0.5 eV lower.", "As a test of the program alone, VASP made r²SCAN+rVV10 single points on the same structures for 1099 steps of smaller fragments without spin. Its barriers differed from our DFT code's by a mean 0.004 eV (0.6% of their mean size), and by at most 0.03."], "outcome": "The top is a saddle that was converged on DFT's forces, with a negative curvature along its mode. DFT relaxations from its two sides gave the structures before and after it. Those could stop at 0.05 eV/Å, so either may be a shelf and no true minimum. The Ni–C distance is already 2.46 Å in the minimum before this saddle, as such a bond is stretched in the reactant too.", "top_above_the_reactants_eV": {"rev-vdW-DF2": 0.32, "r²SCAN+rVV10": 0.37, "optB88-vdW": 0.33, "RPBE": 0.26, "range": "0.11 eV, 34% of their mean size (0.05 eV without RPBE)"}, "reaction_energy_eV": {"rev-vdW-DF2": -0.82, "r²SCAN+rVV10": -0.84, "optB88-vdW": -0.83, "RPBE": -1.04, "range": "0.22 eV, 25% of their mean size (0.02 eV without RPBE)", "signs": "agree"}, "rates": {"about": "By transition-state theory, at kT/h over the highest in free energy of the top and the two sides, with no tunnelling, diffusion or count of equivalent paths. Where two fragments meet, a constant is per site, and is to be multiplied by both coverages. The adsorbate's atoms vibrate harmonically on a rigid slab, with imaginary modes and those under 50 cm⁻¹ raised to that, which understates the entropy of what is loosely bound.", "°C": [200, 300, 400], "forward": {"rev-vdW-DF2_zero_point_change_to_the_top_eV": -0.04, "rev-vdW-DF2_prefactor_over_the_top_at_300_°C_per_s": "7.1e+12", "log10_rate_constant_per_s": {"rev-vdW-DF2": [9.8, 10.3, 10.7], "r²SCAN+rVV10": [9.3, 9.9, 10.4], "optB88-vdW": [9.7, 10.3, 10.7], "RPBE": [10.4, 10.9, 11.2], "range": [1.1, 1.0, 0.8], "range_without_RPBE": [0.5, 0.4, 0.3]}}, "backward": {"rev-vdW-DF2_zero_point_change_to_the_top_eV": -0.04, "rev-vdW-DF2_prefactor_over_the_top_at_300_°C_per_s": "1.7e+12", "log10_rate_constant_per_s": {"rev-vdW-DF2": [0.5, 2.6, 4.0], "r²SCAN+rVV10": [-0.2, 2.0, 3.5], "optB88-vdW": [0.3, 2.4, 3.9], "RPBE": [-1.3, 1.1, 2.8], "range": [1.8, 1.5, 1.2], "range_without_RPBE": [0.7, 0.6, 0.5]}}}, "in_rev-vdW-DF2": {"apart": {"Ni(tmeda)(CH3)Cl*": "Ni to 4 Al; C to 1 Al; N to 1 Al; Cl to 1 Al", "Ni(tmeda)Cl*": "Ni to 4 Al; N to 1 Al; Cl to 1 Al", "CH3*": "C to 1 Al"}, "along_the_path": {"before": {"eV_against_the_top_on_the_structures_mesh": -0.32, "parting_Ni1–C2_Å": 2.46, "bonded": "Ni to 4 Al; C to 1 Al; N to 1 Al; Cl to 1 Al"}, "top": {"eV_against_the_top_on_the_structures_mesh": 0.0, "parting_Ni1–C2_Å": 3.4, "bonded": "Ni to 4 Al; C to 2 Al; N to 1 Al; Cl to 1 Al"}, "after": {"eV_against_the_top_on_the_structures_mesh": -0.62, "parting_Ni1–C2_Å": 4.48, "bonded": "Ni to 4 Al; C to 1 Al; N to 1 Al; Cl to 1 Al"}}, "at_the_top": {"bonds_to_the_slab_Å": {"Ni1–Al(s)": [2.35, 2.42, 2.42, 2.56], "C2–Al(s)": [2.22, 2.29], "N21–Al(s)": [2.29], "Cl30–Al(s)": [2.5]}, "own_bonds_Å": {"Ni1–N10": 2.18, "C6–N10": 1.48, "N10–C11": 1.48, "N10–C15": 1.49, "C15–C18": 1.52, "C18–N21": 1.5, "N21–C22": 1.48, "N21–C26": 1.48, "Ni1–Cl30": 2.34}, "bader_charge_e": -2.93, "bader_charges_e": {"Ni1": -1.27, "C2": -0.82, "C6": 0.29, "N10": -0.93, "C11": 0.3, "C15": 0.29, "C18": 0.27, "N21": -1.07, "C22": 0.28, "C26": 0.28, "Cl30": -0.73}, "work_function_eV": {"clean": 3.88, "with_it": 3.1}, "largest_move_of_a_slab_atom_Å": 0.43, "wavenumbers_cm-1": "145i 65 67 75 87 116 124 133 135 144 156 164 172 188 201 207 216 242 251 284 287 301 322 329 332 349 402 439 441 467 491 520 605 785 806 848 960 975 996 1006 1047 1055 1077 1086 1124 1128 1167 1170 1175 1214 1223 1260 1298 1327 1350 1370 1376 1384 1391 1410 1412 1417 1419 1423 1424 1429 1439 1444 1445 1449 1456 2807 2855 2877 2885 2892 2898 2902 2910 2911 2973 2973 2981 2994 2997 3007 3010 3027 3028 3064", "structure_Å": "Ni1 0.00 0.00 1.57; C2 -3.22 1.01 2.00; H3 -2.78 1.91 2.46; H4 -4.29 1.12 2.29; H5 -2.85 0.11 2.53; C6 0.04 -2.49 3.27; H7 0.26 -3.04 2.34; H8 0.37 -3.09 4.14; H9 -1.05 -2.34 3.33; N10 0.72 -1.18 3.25; C11 0.43 -0.50 4.53; H12 -0.65 -0.37 4.63; H13 0.80 -1.11 5.38; H14 0.89 0.49 4.56; C15 2.18 -1.45 3.13; H16 2.49 -2.10 3.97; H17 2.34 -2.02 2.20; C18 3.02 -0.17 3.10; H19 3.13 0.22 4.13; H20 2.51 0.60 2.51; N21 4.39 -0.34 2.53; C22 5.07 -1.50 3.16; H23 4.59 -2.44 2.85; H24 6.11 -1.53 2.82; H25 5.04 -1.41 4.26; C26 5.15 0.88 2.92; H27 5.19 0.96 4.02; H28 6.16 0.83 2.51; H29 4.64 1.77 2.51; Cl30 0.41 2.09 2.55; Al(s) 0.88 1.73 0.12; Al(s) -1.14 -1.45 0.00; Al(s) -1.86 1.14 0.24; Al(s) 1.41 -0.93 -0.05; Al(s) -4.51 0.75 0.13; Al(s) 4.48 -0.49 0.24"}}, "notes": ["Whatever has over nine atoms other than H is in a wider cell than the rest. Each energy is taken against its own cell's clean slab."], "run_times": ["a search for a fragment's poses with the learned potential PET-MAD (174 atoms): 2,091 s on 16 vCPUs (Intel Xeon).", "a search for a step's saddles with the learned potential PET-MAD, 2 runs (174 atoms): 2,790 to 5,003 s each on 16 vCPUs (AMD EPYC, Intel Xeon).", "rev-vdW-DF2 search for a saddle and its ends in our DFT code, with the learned potential PET-MAD choosing the steps, 6 runs (174 atoms): 519 to 8,176 s each on 16 vCPUs (AMD EPYC, Intel Xeon).", "rev-vdW-DF2 relaxation of a slab in our DFT code (144 atoms): 128 s on 16 vCPUs (Intel Xeon).", "rev-vdW-DF2 single point on a slab in our DFT code, with a search for lower electronic states, 2 runs (144 atoms): 99 to 707 s each on 16 vCPUs (AMD EPYC, Intel Xeon).", "r²SCAN+rVV10 single point on a slab in our DFT code, with a search for lower electronic states, 2 runs (144 to 174 atoms): 355 to 380 s each on 16 vCPUs (AMD EPYC, Intel Xeon).", "optB88-vdW single point on a slab in our DFT code, with a search for lower electronic states, 2 runs (144 to 174 atoms): 102 to 126 s each on 16 vCPUs (AMD EPYC).", "RPBE single point on a slab in our DFT code, with a search for lower electronic states, 2 runs (144 to 174 atoms): 76 to 92 s each on 16 vCPUs (AMD EPYC).", "searches for saddles and their ends with a learned potential, and not DFT (174 atoms): 22 s on one shared H100.", "a run of our DFT code that needed more memory (174 atoms): 263 s on 16 vCPUs (AMD EPYC).", "rev-vdW-DF2 single point on a slab in our DFT code, with a search for lower electronic states (174 atoms): 367 s on 32 vCPUs (AMD EPYC).", "rev-vdW-DF2 force constants of an adsorbate by finite differences in our DFT code, 5 runs (174 atoms): 1,105 to 5,097 s each on 16 vCPUs (AMD EPYC, Intel Xeon)."]}